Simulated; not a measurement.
{"formula": "Zr2NiSi3", "space_group": "Fmmm", "property": "electric field gradients and quadrupole couplings", "method": {"name": "r²SCAN", "program": "our DFT code", "known_error": "In our tests on 74 crystals, 83 quadrupole couplings of various elements lay typically 10% from the measured ones, and within 25% four times in five, though small ones can be far off."}, "notes": ["The gradients are for atoms at rest. Vzz is the tensor's principal value of largest size. A coupling is the size of eQVzz/h, for the isotope's tabulated quadrupole moment Q (Stone, IAEA, INDC(NDS)-0833, 2021). A site's number counts its element's sites in the structure's order.", "The gradient at Ni is less sure than the known error says. In our repeats of gradients over 0.3 × 10²¹ V/m² that passed our other checks, our DFT code's and VASP's sizes differed by over a quarter at 17 of 48 sites of Ni and 12 of 44 of Ir, against 4% of all others."], "caution": "Some of these results are doubtful; see the notes after them.", "structure": {"cell": {"a": 7.399, "b": 7.7, "c": 13.339}, "sites": [["Zr", "8f", 0.25, 0.25, 0.25], ["Zr", "8g", 0.2396, 0, 0], ["Ni", "8i", 0, 0, 0.334], ["Si", "8i", 0, 0, 0.173], ["Si", "16m", 0, 0.241, 0.4137]], "relaxed_in": "r²SCAN", "starting_structure": "a calculated one from the Alexandria database"}, "values": {"sites": {"Zr1": {"Vzz_1e21_V_per_m2": 4.51, "asymmetry": 0.16, "isotope": "91Zr", "quadrupole_coupling_size_MHz": 19.2, "highest_NQR_line_MHz": 5.73}, "Zr2": {"Vzz_1e21_V_per_m2": 3.59, "asymmetry": 0.34, "isotope": "91Zr", "quadrupole_coupling_size_MHz": 15.3, "highest_NQR_line_MHz": 4.49}, "Ni": {"Vzz_1e21_V_per_m2": -4.72, "asymmetry": 0.07, "Vzz_axis": "along a", "isotope": "61Ni", "quadrupole_coupling_size_MHz": 18.5, "highest_NQR_line_MHz": 9.25}, "Si1": {"Vzz_1e21_V_per_m2": 1.6, "asymmetry": 0.92}, "Si2": {"Vzz_1e21_V_per_m2": -1.89, "asymmetry": 0.67}}}, "ground_state": {"method": "r²SCAN", "program": "our DFT code", "energy_above_hull_meV_per_atom": 44, "magnetic_order": "none"}, "notes_on_the_results": {"notes": ["By Löwdin's projections, Ni's d orbitals hold 8.92 electrons, and dxy + dx²−y² − (dxz + dyz)/2 − dz² is −0.17, with z along the axis of Vzz. These counts move charge from anions to cations, so they compare only between sites with like neighbours, and to about 0.03 electron. A positive imbalance makes Vzz more positive, but uneven p orbitals, which aren't counted, often outweigh it.", "At Zr1, Zr2, Si1 and Si2, a coarser mesh of k-points may change the gradient by up to a quarter, or by 0.04 × 10²¹ V/m² where it is small.", "Where the asymmetry is near 1, Vzz's sign and axis say little."]}, "run_times": {"this_property": ["Our DFT code, r²SCAN single point with electric field gradients, 2 runs (12 atoms): 15 s (512 k-points) and 16 s (972 k-points) on 16 vCPUs (AMD EPYC).", "Our DFT code, r²SCAN single point (12 atoms, 512 k-points): 14 s on 16 vCPUs (AMD EPYC).", "Together these used 12 vCPU-minutes."]}}